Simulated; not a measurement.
{"formula": "CaSe", "space_group": "Fm-3m", "property": "barrier to an ion's migration", "of": {"ion": "Se", "charge": -2, "mechanism": "vacancy", "path": "the easiest"}, "method": {"name": "r²SCAN+rVV10 in a supercell, on paths from nudged elastic bands in the learned potential PET-MAD", "program": "The DFT code, with UPET 0.3.1 and ASE 3.30 for the paths", "known_error": "For doubly charged ions in crystals without moments we have compared only four barriers with measurements, which plain r²SCAN missed by 0.1 to 0.3 eV, three of them too low."}, "notes": ["The barrier is the least energy, above the lowest form of one isolated vacancy, at which the hops that were found join into an endless path. The energy to make the vacancy, its binding to other defects, and zero-point motion are left out.", "The potential's own figures and the neighbours at the saddle come from structures that the learned potential PET-MAD relaxed and DFT didn't. The potential was trained on r²SCAN, and has no notion of charge.", "The search follows a limited number of forms and hops, and can miss a lower path.", "Fixed settings of the search for hops, unless a run says otherwise: BFGS relaxes the defect's forms to 0.015 eV/Å or for 150 steps, whichever comes first. Each hop is first relaxed halfway along, in up to 5 of the roomiest ways past the atoms in between. Only hops that may bear on a barrier, and a few more, get a band, by one of those ways. Another way gets one only if its middle lies below that band's top, so a lower way can be missed. A band starts with 5 to 9 images between its ends, and has springs of 1 eV/Å² and the improved tangent. FIRE moves it to 0.3 eV/Å or for 25 steps, and then, with its top image climbing and looser limits for the others, to 0.04 eV/Å or for 80 steps. A band that passes a resting place is split there. A top image that hasn't settled is then moved on its own, by BFGS. A hop is given up if its ends relax to other places, if over 0.12 eV/Å is left on its top image, or if an atom jumps over 2.2 Å between images. In a larger cell BFGS relaxes each form and saddle to 0.01 eV/Å or for 110 steps, with a saddle kept from moving along its unstable mode, or along its band if none is found. It counts as lost there if its fastest atom's distance to one of its 4 nearest neighbours changes by over 0.3 Å. Any band still running 120 minutes into the search is stopped, and so is any relaxation at 180 minutes.", "Fixed settings of the denser bands in PET-MAD: up to 12 hops that still have no saddle, and may decide the easiest path or the barrier that was asked for, get such bands from two starts, and keep the lower. Those have 7 to 35 images between their ends, whatever number the run has set, and springs of 5 eV/Å². FIRE moves them whole for up to 250 steps, and only then do their top images climb, by BFGS. They are given up 220 minutes into the search, and in this potential the search's other two limits on time are 180 minutes longer than usual.", "Fixed settings of DFT's correction of a hop: it takes up to 10 quasi-Newton steps, which start from the potential's force constants and move no atom over 0.2 Å. They end once the next is predicted to change the energy by under 0.02 eV, or 0.06 after the last that is allowed, and that change is added. A saddle whose first forces reach 0.15 eV/Å (rms) is also tested by a step off it, if any step is left.", "The remaining notes are on the crystal's structure and ground state.", "The gap in r²SCAN+rVV10 is typically 20 to 30% too narrow, by our tests."], "caution": "Some of these results are doubtful; see the notes after them.", "structure": {"cell": {"a": 5.908}, "sites": [["Ca", "4a", 0, 0, 0], ["Se", "4b", 0.5, 0.5, 0.5]], "relaxed_in": "r²SCAN+rVV10", "starting_structure": "a measured one from the Crystallography Open Database"}, "values": {"barrier_eV": 2.01, "path_crosses_the_crystal": "in all three directions", "hops_calculated_in_DFT": [{"between": "two Se sites", "length_Å": 4.18, "direction": "along ⟨110⟩", "saddle_above_the_lowest_form_eV": 2.01}], "neighbours_of_the_moving_ion": {"at_the_limiting_saddle": "2 Ca at 2.61 Å, 4 more Ca at 3.46 to 3.52 Å and 4 Se at 3.73 Å", "nearest_other_atom_there": "Se at 4.79 Å", "nearest_Ca_there_had_they_not_moved": "2.09 Å", "nearest_Ca_when_it_is_on_its_lattice_site": "6 at 2.95 Å"}, "by_the_learned_potential_alone": {"barrier_without_size_correction_eV": 2.3, "energies_along_the_limiting_hop_without_size_correction_eV": [0.0, 0.39, 1.21, 1.98, 2.3, 2.04, 1.31, 0.43, 0.0], "limiting_hop_bows_by_Å": 0.0}}, "ground_state": {"method": "r²SCAN+rVV10", "program": "dft", "energy_above_hull_meV_per_atom": 0, "magnetic_order": "none"}, "notes_on_the_results": {"notes": ["The supercell has 54 atoms and repeats every 12.5 Å, with the crystal's lattice held. The vacancy is made by removing Se²⁻, against a uniform background charge, so no polaron goes with it.", "For the saddle, DFT's energy is that of a structure which the potential relaxed and DFT didn't, since DFT's forces on it were already small.", "The barrier isn't corrected for the strain between the defect and its periodic copies, which is often worth 0.1 eV. The potential's correction, from a cell of 324 atoms (21.7 Å), wasn't applied, since its energies shift there against each other by up to 0.36 eV, which for an anion's vacancy may come from a change of its charge in the potential, and not from strain. With the larger cell's energies, the potential's own barrier would go from 2.30 to 1.94 eV. No elastic band was run there, and its forms and saddles were only relaxed again, so one of them may have turned into another. By a sum over point charges, the charge's interaction with its copies makes the barrier too high by about 0.8 eV divided by the static permittivity, which wasn't calculated.", "On the potential's vacancy and saddle, r²SCAN+rVV10 found forces of 0.19 eV/Å (rms). Relaxing the vacancy in r²SCAN+rVV10 moved atoms by up to 0.11 Å. That took 2 steps for the vacancy.", "Of 2 candidate hops, the potential has a finished band for 1. Those with no finished band include one of 5.91 Å along ⟨100⟩, whose roughly relaxed middle lies at 7.93 eV.", "In the supercell the potential has 2.30 eV for the saddle that limits its own easiest path, and on the same structures, with no atom moved, a second potential, PET-OMat, has 2.36 eV."]}, "run_times": {"this_property": ["The learned potential PET-MAD, relaxations and nudged elastic bands for a vacancy's hops, then single points of the smaller cell in PET-OMat (53 atoms, at least 1 path, minima and saddles relaxed again with 323 atoms): 55 s on 16 vCPUs (AMD EPYC).", "The learned potential PET-MAD, finite-difference Hessian to precondition DFT's steps, 2 runs (53 atoms): 49 to 52 s each on 4 vCPUs (AMD EPYC).", "r²SCAN+rVV10 single point, 4 runs (53 atoms, 1 k-point, charged cell): 27 to 30 s each on 4 vCPUs (AMD EPYC), summing to 1.9 min.", "Together these used 29 vCPU-minutes."]}}